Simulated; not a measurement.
{"formula": "MnCr3P6Te2O24", "space_group": "P1", "property": "Bader charges", "method": {"name": "r²SCAN+U (U = 1.7 eV on Mn and 1 eV on Cr), with Bader's analysis of the density", "program": "our DFT code", "known_error": "In our tests on over 100 crystals, our DFT code's and VASP's mean charges of an element differed by 0.01 e in the median, and by about 0.3 e at most, in perchlorates, where our DFT code's match a calculation with all the electrons."}, "notes": ["Sites are numbered by element in the order of the structure's list, and are given only where an element's atoms differ by 0.05 e or more.", "A Bader charge is not an oxidation state: in a salt it's usually smaller, and in an alloy it also counts how the atoms share the space.", "Our own script averages the atoms' charges, and gives any maximum of the density on a bond between two like atoms of a non-metal or metalloid to those atoms.", "The values leave out spin–orbit coupling.", "The remaining notes are on the crystal's structure and ground state.", "In our tests on oxides, the gap in r²SCAN with a U missed measured ones by 0.5 eV on average, and was about as often too wide as too narrow.", "With spin–orbit coupling a gap in r²SCAN+U is usually too narrow, so it needn't be nearer the real one than the gap without.", "r²SCAN+U can choose the wrong magnetic order, or give one to a crystal that really has none."], "caution": "The crystal's structure or ground state is in some doubt; see the notes after the results.", "values": {"mean_charges_e": {"Mn": 1.61, "Cr": 2.02, "P": 3.88, "Te": 2.18, "O": -1.47}, "charges_of_unlike_sites_e": {"Te1": 1.87, "Te2": 2.5, "O1": -1.49, "O2": -1.5, "O3": -1.54, "O4": -1.39, "O5": -1.51, "O6": -1.55, "O7": -1.45, "O8": -1.38, "O9": -1.49, "O10": -1.49, "O11": -1.46, "O12": -1.38, "O13": -1.51, "O14": -1.51, "O15": -1.47, "O16": -1.5, "O17": -1.46, "O18": -1.49, "O19": -1.4, "O20": -1.45, "O21": -1.53, "O22": -1.5, "O23": -1.4, "O24": -1.47}, "mean_basin_volumes_Å3": {"Mn": 10.2, "Cr": 7.7, "P": 2.9, "Te": 19.7, "O": 15.0}}, "structure": {"cell": {"a": 8.463, "b": 8.495, "c": 8.665, "alpha": 61.42, "beta": 61.84, "gamma": 60.46}, "sites": [["Mn", "1a", 0, 0, 0], ["Cr", "1a", 0.2042, 0.1744, 0.4428], ["Cr", "1a", 0.4981, 0.4684, 0.5409], ["Cr", "1a", 0.7164, 0.6734, 0.9201], ["P", "1a", 0.1055, 0.7662, 0.7539], ["P", "1a", 0.3073, 0.5684, 0.2513], ["P", "1a", 0.4116, 0.0619, 0.7381], ["P", "1a", 0.5871, 0.8654, 0.2401], ["P", "1a", 0.8091, 0.3693, 0.7393], ["P", "1a", 0.8732, 0.2869, 0.2528], ["Te", "1a", 0.3494, 0.3302, 0.966], ["Te", "1a", 0.8712, 0.8406, 0.4343], ["O", "1a", 0.0148, 0.3142, 0.6121], ["O", "1a", 0.0221, 0.2787, 0.3083], ["O", "1a", 0.0541, 0.7732, 0.9415], ["O", "1a", 0.0979, 0.733, 0.248], ["O", "1a", 0.1493, 0.9335, 0.5891], ["O", "1a", 0.2588, 0.0106, 0.9119], ["O", "1a", 0.2923, 0.3979, 0.2441], ["O", "1a", 0.3025, 0.5813, 0.7459], ["O", "1a", 0.3058, 0.541, 0.4376], ["O", "1a", 0.393, 0.1049, 0.5553], ["O", "1a", 0.4083, 0.0494, 0.2398], ["O", "1a", 0.4095, 0.2511, 0.7435], ["O", "1a", 0.4619, 0.6316, 0.0848], ["O", "1a", 0.5546, 0.6981, 0.4077], ["O", "1a", 0.6127, 0.9166, 0.7381], ["O", "1a", 0.6673, 0.8347, 0.057], ["O", "1a", 0.6707, 0.3664, 0.6743], ["O", "1a", 0.6749, 0.312, 0.3901], ["O", "1a", 0.7422, 0.9082, 0.2608], ["O", "1a", 0.7519, 0.5752, 0.7343], ["O", "1a", 0.7843, 0.2345, 0.9362], ["O", "1a", 0.8751, 0.4267, 0.0603], ["O", "1a", 0.9382, 0.0723, 0.2506], ["O", "1a", 0.9618, 0.7188, 0.7378]], "relaxed_in": "r²SCAN+U (U = 1.7 eV on Mn and 1 eV on Cr)", "starting_structure": "a calculated one from the Materials Project"}, "ground_state": {"method": "r²SCAN+U", "program": "our DFT code", "energy_above_hull_meV_per_atom": 95, "magnetic_order": "ferrimagnetic", "kind_of_order_is_decided_in_this_method": false}, "notes_on_the_results": {"notes": ["The remaining notes are on the crystal's structure and ground state.", "The crystal's relaxation began in space group R3 with 36 atoms in the primitive cell, and didn't keep that symmetry.", "The magnetic order is undecided, since the states that were compared may fill their orbitals differently.", "The ground state's band edges weren't searched for again with spin–orbit coupling, so its gap with that may be too wide."]}, "run_times": {"this_property": ["Our DFT code, r²SCAN+U single point with Bader charges (72 atoms, 64 k-points, spin-polarised): 23 min on 16 vCPUs (AMD EPYC)."]}}